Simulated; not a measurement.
{"formula": "Y2CoZnC", "space_group": "P4/mmm", "property": "magnetic moments under pressure", "method": {"name": "r²SCAN, from cells of slightly less and more volume with the shape and atoms relaxed, at 0 K", "program": "dft", "known_error": "In our tests of r²SCAN on three strongly magnetic metals, the net moment's fall with pressure was within 12% of the measured one in two of them, but three times too small in YFe₂, and in 29 crystals whose d ln m/d ln V was 1 or more, another meta-GGA found no magnetic order in half, and typically differed by a factor of two in the rest."}, "notes": ["The remaining notes are on the crystal's structure and ground state.", "r²SCAN puts the magnetic metals Cr, Fe and Co too low in energy beside many of their compounds, so one that has been made can seem unstable, most of all where that element is among its competing phases.", "r²SCAN can give a metal moments that are too large, or that the real one lacks, and can choose the wrong order."], "values": {"log_moment_slope_with_log_volume": 3.03, "hydrostatic_bulk_modulus_GPa": 97.9}, "structure": {"cell": {"a": 4.986, "c": 3.63}, "sites": [["Y", "2e", 0, 0.5, 0.5], ["Co", "1a", 0, 0, 0], ["Zn", "1c", 0.5, 0.5, 0], ["C", "1b", 0, 0, 0.5]], "relaxed_in": "r²SCAN", "starting_structure": "a calculated one from the Open Quantum Materials Database"}, "ground_state": {"method": "r²SCAN", "program": "dft", "energy_above_hull_meV_per_atom": 3, "magnetic_order": "antiferromagnetic"}, "notes_on_the_results": {"notes": ["With 2% less and more volume (steps of 0.02 in ln V), and the shape and atoms relaxed, in the same magnetic order, the pressure changes by +2.04 and −1.88 GPa, which is a bulk modulus of 97.9 GPa. Each 1% of volume changes a by 0.37% and c by 0.26%.", "The integral of the spin density's size, which is 0.30 μB per atom, changes by −6.31% when squeezed and by +5.80% when stretched, so d ln m/d ln V is 3.03."]}, "run_times": {"this_property": ["r²SCAN relaxation in a fixed cell, 5 runs (10 atoms, 490 k-points, spin-polarised, 1 step): 21 to 29 s each on 16 vCPUs (Intel Xeon), summing to 2.0 min."]}}